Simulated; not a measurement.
{"formula": "SrCaCuO3", "space_group": "C2/m", "property": "magnetic ordering temperature, exchange couplings and magnons", "method": {"name": "r²SCAN linear response, with a classical Monte Carlo", "program": "The DFT code and UppASD 6.0.2", "known_error": "On insulators it came within a fifth of the measured ordering temperature for 10 of 16 in our first test, but within a quarter for only 3 of 11 in a second, where it gave 0.5 to 5 times the measured one."}, "notes": ["The spins are turned slightly, with all the electrons free to relax, and the energy is mapped on E = −Σ J e·e over pairs of unit vectors, so a positive J favours parallel spins.", "The response is on a k-mesh of 75 points, with 252 empty bands and a smearing of 0.05 eV.", "The response leaves out the U with which the crystal was relaxed.", "The Curie–Weiss temperature is much rougher than an ordering temperature, and can have the wrong sign where couplings compete.", "A coupling's neighbours are the number of such pairs that an atom of its first site has, on average.", "With the same couplings, quantum spins S would have mean-field and Curie–Weiss temperatures (S + 1)/S times as large as these classical ones.", "On Cu, r²SCAN's magnons are probably too high, as Sr₂CuO₂Cl₂'s are by over half.", "The remaining notes are on the crystal's structure and ground state.", "In our tests on ten oxides and oxychlorides of divalent Cu, the gap in r²SCAN with a U missed measured ones by 0.4 eV on average, and was from 1.0 too narrow to 0.4 too wide.", "r²SCAN+U can choose the wrong magnetic order, or give one to a crystal that really has none."], "caution": "Some of these results are doubtful; see the notes after them.", "structure": {"cell": {"a": 12.873, "b": 3.841, "c": 6.761, "beta": 105.16}, "sites": [["Sr", "4i", 0.1474, 0, 0.0755], ["Ca", "4i", 0.1495, 0, 0.5722], ["Cu", "4i", 0.4987, 0, 0.7315], ["O", "4i", 0.0008, 0, 0.2675], ["O", "4i", 0.3399, 0, 0.6591], ["O", "4i", 0.344, 0, 0.1837]], "relaxed_in": "r²SCAN+U (U = 3 eV on Cu)", "starting_structure": "a calculated one from the Alexandria database"}, "values": {"neel_temperature_K": null, "mean_field_temperature_K": 476, "curie_weiss_temperature_K": -360, "model_keeps_the_order": true, "magnon_bandwidth_meV": 479, "fastest_magnon_speed_km_per_s": 280, "mean_spins_with_what_they_induce_μB": {"Cu": 0.58}, "chief_couplings": [{"pair": "Cu–Cu", "distance_Å": 3.14, "neighbours": 1, "spins": "opposed", "J_meV": -0.8}, {"pair": "Cu–Cu", "distance_Å": 3.62, "neighbours": 1, "spins": "opposed", "J_meV": -0.6}, {"pair": "Cu–Cu", "distance_Å": 3.84, "neighbours": 2, "spins": "opposed", "J_meV": -52.9}, {"pair": "Cu–Cu", "distance_Å": 7.68, "neighbours": 2, "spins": "parallel", "J_meV": 7.7}, {"pair": "Cu–Cu", "distance_Å": 11.52, "neighbours": 2, "spins": "opposed", "J_meV": -1.2}, {"pair": "Cu–Cu", "distance_Å": 11.52, "neighbours": 2, "spins": "half opposed", "J_meV": 0.0}]}, "ground_state": {"method": "r²SCAN+U", "program": "dft", "energy_above_hull_meV_per_atom": 9, "magnetic_order": "antiferromagnetic"}, "notes_on_the_results": {"notes": ["In this calculation it is an insulator.", "All of one atom's couplings add up to: Cu +123 meV. In such a sum each counts as positive where it favours this order. The model fades them out between 7 and 14 Å, and each sum is of the faded ones, though the chief couplings are given whole. In the model, parallel spins lie 108 meV per spin above this order, with the structure held.", "This order isn't quite stable in the model, but cooling it in UppASD finds nothing that is lower by a thousandth of its energy.", "In a classical Monte Carlo (UppASD) it orders at 62 K, against 476 K in mean field. Its couplings of over a twentieth of the strongest join the spins only into chains. The Monte Carlo's figure then rests on what little holds the order together, and on the shape of the sample that was simulated, so it isn't given as a value. Whether and where the real crystal orders would also depend on quantum fluctuations and on the anisotropy, which is left out.", "The magnons are from linear spin-wave theory without anisotropy. The long waves' speed in the slowest direction couldn't be settled."]}, "run_times": {"this_property": ["r²SCAN single point (24 atoms, 48 k-points, spin-polarised, light settings): 34 s on 16 vCPUs (AMD EPYC).", "r²SCAN single point with exchange couplings (24 atoms, 75 k-points, spin-polarised): 8.8 min on 16 vCPUs (AMD EPYC).", "UppASD, classical Heisenberg Monte Carlo temperature scan with the model's ground state and spin waves (4 spins and 272 couplings per cell, supercells of some thousands of spins): 21 s on 16 vCPUs (AMD EPYC).", "Together these used 2.6 vCPU-hours."]}}